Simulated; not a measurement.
{"formula": "Cu2HgI3Cl", "space_group": "Cm", "property": "relaxed structure and formation energy", "method": {"name": "r²SCAN+rVV10", "program": "dft"}, "notes": ["The values with spin–orbit coupling rest on a further run, with no atom moved. All the others leave it out.", "The hull is built from a list of measured and predicted phases of these elements, in the same method. Most of those were relaxed by a learned potential and then loosely by DFT, which in a few left the potential's cell as it was.", "In our tests the cohesive energies of 22 transition metals missed by 0.4 eV per atom on average, and a compound carries its elements' errors in proportion.", "A label such as I1 counts that element's sites, in the structure's order.", "Our list of phases has no other structure of this formula, so none was compared.", "r²SCAN binds monovalent Cu in halides too weakly against divalent Cu and the metal, by 0.3 to 0.5 eV for each Cu atom in our tests against measurement. So it makes the real CuCl, CuBr and CuI unstable, and halides with less Cu too stable.", "r²SCAN+rVV10 puts Cu's and Ag's filled d levels too high, so such a compound's gap is typically 1 to 2 eV too narrow, and can close."], "caution": "Some of these results are doubtful; see the notes after them.", "structure": {"cell": {"a": 8.296, "b": 8.268, "c": 6.204, "beta": 94.38}, "sites": [["Cu", "4b", 0, 0.2286, 0], ["Hg", "2a", 0.2786, 0, 0.4936], ["I", "2a", 0.525, 0, 0.2184], ["I", "4b", 0.2334, 0.271, 0.751], ["Cl", "2a", 1.0072, 0, 0.2104]], "relaxed_in": "r²SCAN+rVV10", "before_relaxation": {"source": "a calculated one from the Open Quantum Materials Database", "space_group": "Cm", "cell": {"a": 8.543, "b": 8.422, "c": 6.272, "beta": 91.85}, "sites": [["Cu", "4b", 0, 0.2439, 0], ["Hg", "2a", 0.2482, 0, 0.4913], ["I", "2a", 0.5146, 0, 0.2322], ["I", "4b", 0.2444, 0.2682, 0.7652], ["Cl", "2a", 0.994, 0, 0.2136]]}}, "values": {"formation_energy_eV_per_atom": -0.346, "energy_above_hull_meV_per_atom": 33, "cohesive_energy_eV_per_atom": 2.44, "band_gap_eV": 0.57, "gap_is_direct": true, "least_direct_gap_eV": 0.57, "density_g_per_cm3": 5.82, "volume_Å3_per_atom": 30.31, "magnetic_order": "none", "formation_energy_with_spin_orbit_eV_per_atom": -0.339, "band_gap_with_spin_orbit_eV": 0.5, "least_direct_gap_with_spin_orbit_eV": 0.5, "dimensions_of_bonding": 3, "is_polar": true, "nearest_neighbours_Å": {"Cu–Cl": 2.3, "Cu–I": 2.59, "Hg–Cl": 2.75}, "neighbours": {"Cu": "1 Cl at 2.30 Å and 3 I (1 at 2.59, 1 at 2.60 and 1 at 2.62 Å) [CuClI₃ tetrahedron, angles 99 to 118°]", "Hg": "1 Cl at 2.75 Å and 3 I (1 at 2.76 and 2 at 2.79 Å) [HgClI₃, with angles of 102, 103, 107 and 119°]", "I1": "2 Cu at 2.62 Å and 1 Hg at 2.76 Å", "I2": "2 Cu at 2.59 and 2.60 Å and 1 Hg at 2.79 Å", "Cl": "2 Cu at 2.30 Å (111° apart) and 1 Hg at 2.75 Å"}, "shortest_distances_of_other_pairs_Å": {"Cu–Cu": 3.78}, "lowest_mixture_of_other_formulas": [{"formula": "HgI2", "space_group": "Cmc2_1", "share_of_atoms": 0.429, "formation_energy_eV_per_atom": -0.332, "structure_is_from": "the Materials Project"}, {"formula": "Cu4I5", "space_group": "I-4", "share_of_atoms": 0.257, "formation_energy_eV_per_atom": -0.215, "structure_is_from": "OQMD"}, {"formula": "Cu3Cl4", "space_group": "I-42m", "share_of_atoms": 0.25, "formation_energy_eV_per_atom": -0.725, "structure_is_from": "OQMD"}, {"formula": "Cu", "share_of_atoms": 0.064}], "energy_above_that_mixture_meV_per_atom": 33}, "notes_on_the_results": {"notes": ["DFT reaches this structure both by itself and after a learned potential has taken the relaxation's first steps. No distortion of lower symmetry was looked for, except any that an order of spins or orbitals brings, so the crystal may be unstable against one.", "With a gap as narrow as this crystal's, r²SCAN+rVV10 can put the wrong valley lowest, as it does in Ge.", "Through its 3 I and 1 Cl, Cu shares corners with 4 Cu (Cu–Cl/I–Cu 107 to 118°) and 4 Hg. Through its 3 I and 1 Cl, Hg shares corners with 8 Cu.", "The formation energy is relative to fcc Cu, solid Hg, solid I₂ and Cl₂ molecules.", "No lower state came from starting with parallel or opposed spins.", "The band gap is direct, at Γ.", "Spin–orbit coupling changes the gap by at most a third, and on average narrows the direct gaps by under a third of the least one, so the bands are taken not to be inverted by it."], "on_the_method": {"known_error": "On compounds with a large volume per atom in our tests, it missed measured formation enthalpies by 0.06 eV per atom and volumes by 1.7% on average. Its competing phases and elements may have used any of our builds. Put on one zero, their energies agreed within 0.13 meV per atom in nine of ten, but about one magnetic run in fifty ended in another state."}}, "run_times": {"relaxation_and_ground_state": ["The learned potential PET-MAD, first guess at the structure, which DFT may not use (7 atoms): 14 s on 4 vCPUs (AMD EPYC).", "r²SCAN+rVV10 single point, 8 runs (7 atoms): from 13 s (54 k-points, light settings) to 37 s (192 k-points) on 4 vCPUs (Intel Xeon), summing to 3.8 min.", "r²SCAN+rVV10 relaxation (7 atoms, 96 k-points, 7 steps): 20 s on 16 vCPUs (Intel Xeon).", "r²SCAN+rVV10 relaxation (7 atoms, 45 k-points, 6 steps): 24 s on 4 vCPUs (Intel Xeon).", "r²SCAN+rVV10 single point with band energies (7 atoms, 128 k-points, bands at 204 k-points): 23 s on 16 vCPUs (Intel Xeon).", "r²SCAN+rVV10 single point with band energies (7 atoms, 128 k-points, bands at 10 k-points): 29 s on 4 vCPUs (Intel Xeon).", "r²SCAN+rVV10+SOC single point with band energies, 2 runs (7 atoms, 54 k-points): 18 s (bands at 10 k-points) and 22 s (with a search for the band edges over many further k-points) on 16 vCPUs (Intel Xeon).", "Together these used 42 vCPU-minutes."]}}